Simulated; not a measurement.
{"formula": "Ba2Ag3Ga4Al", "space_group": "P-4m2", "property": "orbital make-up of the electronic states", "method": {"name": "r²SCAN, with Löwdin's projections of the states", "program": "our DFT code", "known_error": "In our tests on 61 crystals, our DFT code and VASP agreed within 0.05 eV on a centre and 1 point on a share nine times in ten, but another choice of orbitals often changes a share by 10 to 60% of itself, and typically moves a centre by 0.1 eV, or by 0.3 for an early metal's d and 0.7 for a metal's p."}, "notes": ["Our DFT code projects the states on free atoms' orbitals, made orthogonal by Löwdin's method, and our own script averages over energy, so counts and shares are approximate.", "A shell's centre is the mean energy of the middle 80% of its filled states, over all its element's atoms, and its marks are the means around their 10% and 90% points. Its count includes its share of the bonds, so a formally empty shell has one too.", "Energies are from the Fermi level, and states are counted down to −12 eV, or −17 for Ba 5p, Ga 4s, Ga 4p and Al 3p. A shell may have gaps between its marks, so its centre is a mean and needn't be a level. Weight in a distant band can pull a mark far out, and the centre too.", "Densities of states are of both spins, and are converged to about 5%, except beside narrow peaks and in dips. Those at the Fermi level are averaged over about 0.1 eV, so beside a steep edge they take in its tail.", "The rest of the states lies in shells that aren't named, such as most elements' outer s, or in no orbital, as between the atoms. Most metals' empty p shells aren't projected on, so their neighbours' counts and shares take in part of that weight.", "The empty d shell of Ba is projected on for the shares, and not for the counts.", "The d shell of Ba is wide enough to take in part of the neighbours' states, so its weight at the Fermi level can be too high.", "These states are calculated without spin–orbit coupling, which would split Ba 5p."], "structure": {"cell": {"a": 4.533, "c": 11.302}, "sites": [["Ba", "2g", 0, 0.5, 0.2516], ["Ag", "1a", 0, 0, 0], ["Ag", "2g", 0, 0.5, 0.6284], ["Ga", "1c", 0.5, 0.5, 0.5], ["Ga", "1d", 0, 0, 0.5], ["Ga", "2g", 0, 0.5, 0.8724], ["Al", "1b", 0.5, 0.5, 0]], "relaxed_in": "r²SCAN", "starting_structure": "a calculated one from the Alexandria database"}, "values": {"filled_shells": {"Ba 5p": {"electrons_per_atom": 6.0, "centre_eV": -13.46, "lower_mark_eV": -13.6, "upper_mark_eV": -12.6}, "Ag 4d": {"electrons_per_atom": 9.7, "centre_eV": -5.11, "lower_mark_eV": -5.8, "upper_mark_eV": -4.3}, "Ga 4s": {"electrons_per_atom": 1.4, "centre_eV": -5.98, "lower_mark_eV": -8.1, "upper_mark_eV": -1.9}, "Ga 4p": {"electrons_per_atom": 2.5, "centre_eV": -2.28, "lower_mark_eV": -6.7, "upper_mark_eV": -0.3}, "Al 3p": {"electrons_per_atom": 2.3, "centre_eV": -3.13, "lower_mark_eV": -7.7, "upper_mark_eV": -0.6}}, "states_at_the_fermi_level_per_eV_per_atom": 0.5, "mean_states_per_eV_per_atom_in_ranges_from_the_fermi_level": {"−1.5 to 0 eV": 0.47, "−0.3 to 0 eV": 0.56, "0 to 0.3 eV": 0.46, "0 to 1.5 eV": 0.37}, "shares_at_the_fermi_level_percent": {"Ga 4p": 54, "Ba 5d": 25, "Al 3p": 5, "Ag 4d": 5, "Ga 4s": 4, "the rest": 8}, "states_at_the_fermi_level_per_eV_per_atom_of_its_element": {"Ba 5d": 0.61, "Ag 4d": 0.075, "Ga 4s": 0.044, "Ga 4p": 0.68, "Al 3p": 0.23}}, "ground_state": {"method": "r²SCAN", "program": "our DFT code", "energy_above_hull_meV_per_atom": 60, "magnetic_order": "none"}, "notes_on_the_results": {"notes": ["Within 1.5 eV of the Fermi level the density of states, per eV and atom and averaged over about 0.1 eV, is highest (0.62) at −0.45 eV. It stays above half of that from −1.98 to +1.23 eV, which reaches beyond those 1.5 eV. Within 1.5 eV of the Fermi level it is lowest (0.22) at +1.35 eV."]}, "run_times": {"this_property": ["Our DFT code, r²SCAN single point with density of states, 2 runs (10 atoms, 256 k-points, 1,350-point k-mesh for the density of states): 34 to 37 s each on 16 vCPUs (AMD EPYC).", "Of these, the runs added for the analysis of the shells (methods run: r²SCAN) used 9.1 vCPU-minutes.", "Of these, the runs added for the analysis of the Fermi level (methods run: r²SCAN) used 9.9 vCPU-minutes.", "A calculation may also rest on runs that weren't added for it."]}}